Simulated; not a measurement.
{"formula": "FePt", "space_group": "P4/mmm", "property": "dilute substitutional solute", "of": {"solute": "Rh"}, "method": {"name": "r²SCAN supercell, relaxed in a fixed cell and corrected for its strain", "program": "dft", "known_error": "In pure non-magnetic metals, plain r²SCAN missed 22 measured heats of solution by 0.13 eV on average and up to 0.5, 32 changes of volume by 0.6 Å³ and up to 3.8, with transition metals' the worst, and 18 bindings with a vacancy by 0.07 eV and up to 0.2, and all three heats at saturation were 0.3 to 0.7 eV too high; no compound was checked; no magnet was checked in this functional."}, "notes": ["Those differ slightly, which adds to the error of any difference between the runs, and can by itself fail a check.", "One atom of Rh took the place of one of Pt or Fe in a ferromagnetic supercell of 64 atoms that repeats every 10.7 Å, and the atoms were relaxed in the fixed cell. Each of two unlike sites was calculated.", "No site between the atoms was calculated. Each relaxation kept its starting symmetry, so a lower form with less would have been missed. Zero-point motion and the entropy of vibrations are left out.", "The values leave out spin–orbit coupling.", "The remaining notes are on the crystal's structure and ground state.", "r²SCAN can give a metal moments that are too large, or that the real one lacks, and can choose the wrong order."], "values": {"replaces": "Pt", "heat_of_solution_from_its_element_eV": -0.21, "chemical_potential_of_the_replaced_atom_for_that_heat_from_its_element_eV": -0.61, "replaces_at_saturation": "Fe", "heat_of_solution_at_saturation_eV": 0.03, "change_of_volume_Å3_per_solute_atom": -0.7, "solute_moment_μB": 0.8}, "structure": {"cell": {"a": 2.732, "c": 3.726}, "sites": [["Fe", "1a", 0, 0, 0], ["Pt", "1d", 0.5, 0.5, 0.5]], "relaxed_in": "r²SCAN", "starting_structure": "a measured one from the Crystallography Open Database"}, "ground_state": {"method": "r²SCAN", "program": "dft", "energy_above_hull_meV_per_atom": 0, "magnetic_order": "ferromagnetic"}, "notes_on_the_results": {"notes": ["Its heat of solution on Pt is −0.21 eV, counted from fcc Rh (space group Fm-3m), so dissolving it gives off heat. That is for the growth of the host that favours the solute most, with a chemical potential, counted from the element at 0 K, of −0.61 eV for Pt, in equilibrium with solid Fe₃Pt from Alexandria. It would be −0.12 eV on Fe, in the growth that favours each. So those differences aren't site preferences. In a growth in which the host is poorest in Pt, the Rh prefers the site of Pt to that of Fe by 0.45 eV. In a growth in which the host is poorest in Fe, the Rh prefers the site of Fe to that of Pt by 0.26 eV. At saturation the heat on Fe is 0.03 eV, with chemical potentials, counted from the elements at 0 K, of −0.15 eV for Rh and −0.43 eV for Fe, in equilibrium with solid FeRhPt₂ from OQMD. That heat depends on how stable solid FeRhPt₂ really is, for which only a predicted structure was used. With little or no cost even then, it may dissolve far beyond the dilute limit, or form a compound that isn't listed.", "Relaxing moves the nearest atoms: 8 Fe by under 0.01 Å on average; 4 Pt by 0.02 Å outwards on average. By the cell's stress and the host's bulk modulus, each atom of Rh would shrink the crystal by 0.7 Å³, or 5% of a mean atom's volume. The Rh has a moment of 0.80 μB, along the host's. It changes the crystal's net moment by +0.65 μB."]}, "run_times": {"this_property": ["Choice of a supercell: 3 s on 16 vCPUs (Intel Xeon).", "r²SCAN single point, 3 runs (2 atoms, 6,144 k-points, spin-polarised): 12 to 16 s each on 4 vCPUs (AMD EPYC), summing to 43 s.", "r²SCAN single point, 6 runs (64 atoms, spin-polarised): from 38 s (16 k-points) to 3.8 min (192 k-points) on 16 vCPUs (AMD EPYC), summing to 14 min.", "r²SCAN relaxation in a fixed cell, 6 runs (64 atoms, 16 k-points, spin-polarised): from 51 s (2 steps) to 93 s (7 steps) on 16 vCPUs (AMD EPYC), summing to 6.7 min.", "r²SCAN single point, 2 runs (64 atoms, 16 k-points, spin-polarised): 2.2 to 2.8 min each on 16 vCPUs (AMD EPYC).", "Together these used 7.0 vCPU-hours.", "Its runs, timed or not, include those on the perfect crystal, but not any shared ones behind its elements' energies and its competing phases."]}}